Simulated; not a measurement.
{"formula": "SiC", "space_group": "R3m", "property": "point defect", "of": {"defect": "P on C's site", "site": ["C", "3a", 0, 0, 0.131]}, "method": {"name": "HSE06 supercell at one k-point, with the atoms held where r²SCAN left them after a search in PBEsol, and corrected for its size", "program": "VASP 6.6.1, with our DFT code for the band gap and the permittivities, and pydefect 0.10.1 for the correction", "known_error": "Twenty donors' levels were 0.13 eV from measured ones on average, but the eight deeper than 0.1 eV were 0.3 off and the worst 1.2."}, "notes": ["Only the nearest neighbours are listed, so longer bonds may be left out.", "The remaining notes are on the crystal's structure and ground state.", "The gap in r²SCAN is typically 20 to 30% too narrow, by our tests."], "caution": "Some of these results are doubtful; see the notes after them.", "structure": {"cell": {"a": 3.079, "c": 52.864}, "sites": [["Si", "3a", 0, 0, 0], ["Si", "3a", 0, 0, 0.0953], ["Si", "3a", 0, 0, 0.2381], ["Si", "3a", 0, 0, 0.381], ["Si", "3a", 0, 0, 0.5238], ["Si", "3a", 0, 0, 0.6191], ["Si", "3a", 0, 0, 0.8095], ["C", "3a", 0, 0, 0.0357], ["C", "3a", 0, 0, 0.131], ["C", "3a", 0, 0, 0.2739], ["C", "3a", 0, 0, 0.4168], ["C", "3a", 0, 0, 0.5595], ["C", "3a", 0, 0, 0.6548], ["C", "3a", 0, 0, 0.8453]], "relaxed_in": "r²SCAN", "starting_structure": "a calculated one from the Materials Project"}, "values": {"host_band_gap_eV": 2.74, "stable_charges": [1, 0], "transition_levels": [{"charges": "+1/0", "above_valence_band_eV": 2.67, "below_conduction_band_eV": 0.07, "kind": "shallow donor"}]}, "measured": ["Measured on SiC (4H, P63mc): defect level below the conduction band 93 meV (for P, 300 K, donor, cubic site).", "Measured on SiC (4H, P63mc): defect level below the conduction band 53 meV (for P, donor, hexagonal site, electrical measurements).", "Measured on SiC (4H, P63mc): defect level below the conduction band 60 meV (for P, donor, hexagonal site).", "Measured on SiC (6H, P63mc): defect level below the conduction band 0.135 eV (for P, donor, deeper of two levels).", "Measured on SiC (6H, P63mc): defect level below the conduction band 85 meV (for P, donor, one of two levels)."], "ground_state": {"method": "r²SCAN", "program": "our DFT code", "energy_above_hull_meV_per_atom": 0, "magnetic_order": "none"}, "notes_on_the_results": {"notes": ["Charges from +1 to −1 were calculated, in a supercell of 126 atoms whose images lie 9.2 Å apart. There, at one mean-value k-point, away from Γ, VASP relaxed twelve defect structures with PBEsol, and then, with r²SCAN, the best at each charge that the defect held. A relaxation stops, often at its first step in the second functional, once it is predicted to gain under 4 meV more in the first or 8 meV in the second, and that gain is counted. One that runs out of steps may have up to 50 meV left. The size correction (after Kumagai and Oba) uses a static permittivity of 9.8 to 10.2 by axis. Of three sites it is on the one that is lowest at a charge of +1, by 0.06 and 0.09 eV in PBEsol. Its other charges were started only there, and on another site its levels may differ. Of the seven sites that C has, only three were calculated.", "VASP then ran HSE06 on two of the defect's structures and on the perfect cell, with the atoms held. Those are the states that were stable in r²SCAN or might become so, and the hybrid hasn't tested any other charge. The valence-band top is the perfect cell's highest level, moved by r²SCAN's step from its k-point to the true top, and the gap of 2.7 eV is HSE06's by our DFT code.", "As the Fermi level rises through the gap, the defect's charge goes from +1 to 0. (+1/0) is shallow: no deeper state of its electron was found, and a hydrogen-like model with a calculated band mass of 0.5 free-electron masses binds it by roughly 0.069 eV. No negative state was found to be stable in the gap.", "Counting from the valence-band top, the study from r²SCAN's energies, in the same gap, has (+1/0) shallow, about 0.069 eV from the conduction-band bottom by a hydrogen-like model.", "At a charge of +1, it has 4 Si at 2.13 Å, where C had 4 Si at 1.89 Å.", "At a charge of −1 the extra electrons spread widely from each of the search's usual starting structures that settled in PBEsol, whose conduction band lies too low. So four distorted starting structures were relaxed again at a k-point where that band lies 0.43 eV higher. None gave a settled structure with those electrons localised in the gap. A DX centre isn't ruled out.", "A shallow level's depth isn't the hybrid's own, since the model takes its mass and permittivity from the study in r²SCAN. HSE06 often makes so wide a gap too narrow, by a few tenths of an eV or, in the widest, by over 2 eV, so levels may lie further from one edge or both than is given, and one just inside the true gap may be missed."]}, "run_times": {"this_property": ["Our DFT code, r²SCAN single point (14 atoms, 64 k-points): 6 s on 4 vCPUs (AMD EPYC).", "Our DFT code, HSE06 single point with band energies (14 atoms, 64 k-points, bands at 1 k-point): 23 s on 16 vCPUs (AMD EPYC).", "Our DFT code, r²SCAN single point with band energies (14 atoms, 169 k-points, bands at 4 k-points): 10 s on 4 vCPUs (AMD EPYC).", "Our DFT code, r²SCAN DFPT Γ-point phonons, permittivity and Born charges with their ground state (14 atoms, 64 k-points, further k-points of its own for the field's response): 23 s on 16 vCPUs (AMD EPYC).", "pydefect, finite-size charge corrections, 12 runs: 2 to 3 s each on 4 vCPUs, summing to 33 s.", "Its runs, timed or not, include those on the perfect crystal, and the semilocal search for the defect's structures."]}}